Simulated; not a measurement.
{"series": "the passivants of one N vacancy (at N267, a vacancy of N) in a stack of Si₃N₄ on the polar faces of Al₀.₂₅Ga₀.₇₅N, by the passivant", "what_changes": "the passivant", "about": "These values are gathered from the members' own records, and the series may have further members that aren't given here. A pair of members is compared in the methods that have both. The methods disagree on it if two put it in opposite orders, each by more than any stated margin, and it's otherwise too close to tell if one is within that margin. Signs are counted likewise. A percentage is null where the mean size is within the margin. Agreement between methods doesn't show that they're right.", "quantities": [{"quantity": "the binding energy against the free atoms or radicals, in eV, with the Fermi level at mid-gap in Al₀.₂₅Ga₀.₇₅N", "methods_and_checks": ["Plane-wave PAW DFT, with waves that fade out about a cutoff of 510 eV and end at 561, the one k-point (¼, ¼, ¼) and 0.01 eV of Gaussian smearing. The meta-GGA r²SCAN and the screened hybrid HSE06 each relaxed all the atoms, at a fixed lattice. The learned potential PET-MAD proposed the forms. Each defect is in its lowest held charge, and a group such as OH is whole unless a note says otherwise. A layer's band edges are calculated apart, in the same functional on a k-mesh, and lined up by the potential at its inner atoms. They are the bulk material's, and lack a thin layer's confinement, though a monolayer's are those of the lone sheet. A crystal's have r²SCAN's shift from spin–orbit coupling, which nothing else has, and a glass's lie in the tails of its bands. Against 10 measured activation energies of H₂'s reaction with dangling bonds and of the H's loss, with zero-point terms, HSE06 was 0.35 eV off on average (16% of their size). That missed our marks, but beat predicting no change between like cases. The others' mean misses were: HISS 0.36 eV (17%), r²SCAN 0.39 eV (18%). At the Si and Ge of a channel, its barriers counted from H₂ in the gas were on average 0.33 eV too low (21%), and its energies to free an H atom 0.48 eV too high (18%). Some of the measured barriers count from H₂ dissolved in the oxide, which could move that first error by 0.1 eV (6%) either way. Those are all in Si, SiGe, SiC or SiO₂, and no other material's, passivant's or step's energy was checked. r²SCAN's anharmonic X–H stretches were on average 2.6% from 12 measured ones, some of them on free surfaces. That failed our check, as it did no better between like cases than predicting no change. Against 10 measured levels of dangling bonds at Si and SiC under SiO₂, HSE06 was 0.58 eV off on average (28% of the gap). That failed our check, as it did no better between like cases than predicting no change. On Si its +1/0 levels were on average 0.31 eV too low (28%), and its 0/−1 levels 0.13 eV too high (12%). On SiC those of a C adatom over a second-layer C, which may not be the measured centre, were 2.01 eV too high (62%). On the hollow site, which was tried afterwards, its +1/0 level was 0.43 eV too low (13%), and its 0/−1 level 0.92 eV too high (28%). Against 46 measured levels of main-group defects in bulk crystals, placed in the middle of such stacks' channels, HSE06 gave a value for 43, and was 0.13 eV off on average (7% of the gap). That missed our marks, but beat predicting no change between like cases. Against 24 measured levels of transition metals placed likewise, HSE06 was 0.18 eV off on average (13% of the gap). That passed our check. Against 9 measured levels in insulators, which are less surely assigned, HSE06 gave a value for 7, and was 0.54 eV off on average (8% of the insulator's calculated gap), mostly too low. That missed our marks, but beat predicting no change between like cases. Against 36 measured valence offsets at insulators, HSE06 was 0.73 eV off on average (36% of their size), mostly too low. That missed our marks, but beat predicting no change between like cases. HSE06's isotropic hyperfine couplings were a median of 22% from 9 measured ones. That missed our marks, but beat predicting no change between like cases. For Si₃N₄ on the polar faces of Al₀.₂₅Ga₀.₇₅N, the HSE06 barrier for holes from Al₀.₂₅Ga₀.₇₅N into amorphous Si₃N₄, at its (0001) face, is 0.83 eV (19% of the latter layer's calculated gap) under one laboratory's measurement. For Si₃N₄ on the polar faces of Al₀.₂₅Ga₀.₇₅N, the HSE06 barrier for electrons from Al₀.₂₅Ga₀.₇₅N into amorphous Si₃N₄, at its (0001) face, is 0.70 eV (94%) over one laboratory's measurement. At the nitride's K centre (a dangling bond on Si with three N behind it), HSE06 had the neutral's spin on that Si, as measured, at 6 of 6 sites, and the measured negative U at 2 of 6 sites (with no value at 1). The mean of its two levels was 1.22 eV too low (27% of the gap). This is no independent check. "], "members": [{"member": "2 H", "note": "At mid-gap HSE06 has the charge +1 when bare, and +2 with the passivant. In HSE06's charge +3 the passivant has left the vacancy's neighbours, and bonds only to N271 and N284. That charge's energies and levels are those of the open vacancy with the passivant beside it. In HSE06's charge +2 the passivant has left the vacancy's neighbours, and bonds only to N284 and N285. That charge's energies and levels are those of the open vacancy with the passivant beside it. In HSE06's charge +1 the passivant has left the vacancy's neighbours, and bonds only to N284 and N285. That charge's energies and levels are those of the open vacancy with the passivant beside it. Bare: In HSE06 these atoms have left their sites in the clean stack, by up to 2.3 Å: in charge +3, +2, +1 and −1, Si213; in charge 0, Si205 and Si213. The energies and levels of such a charge include that rearrangement. Bare: In HSE06's charge +3 the defect's rebonding has left Si227 short of a bond, about 4 Å away and 4.2 Å into the amorphous Si₃N₄ from interface 2, the N face, (000-1), of Al₀.₂₅Ga₀.₇₅N under Si₃N₄. A carrier on such an atom counts as staying at the defect, but the place given and the model of the images don't follow it there. With the passivant: In HSE06 these atoms have left their sites in the clean stack, by up to 1.9 Å: in charge +3, Si213; in charge +2 and +1, Si205 and Si213; in charge 0 and −1, Si205, Si213, Si224 and Si234. The energies and levels of such a charge include that rearrangement. With the passivant: In HSE06's charge 0 and −1 the defect's rebonding has left Si224 short of a bond, about 4 Å away and 2.6 Å into the amorphous Si₃N₄ from interface 2, the N face, (000-1), of Al₀.₂₅Ga₀.₇₅N under Si₃N₄. In charge 0 an unpaired electron is centred there. A carrier on such an atom counts as staying at the defect, but the place given and the model of the images don't follow it there. ", "HSE06": 5.54, "HISS": 5.62, "r²SCAN": 5.43}, {"member": "F", "note": "At mid-gap HSE06 has the charge +1 when bare, and +2 with the passivant. Bare: In HSE06 these atoms have left their sites in the clean stack, by up to 2.3 Å: in charge +3, +2, +1 and −1, Si213; in charge 0, Si205 and Si213. The energies and levels of such a charge include that rearrangement. Bare: In HSE06's charge +3 the defect's rebonding has left Si227 short of a bond, about 4 Å away and 4.2 Å into the amorphous Si₃N₄ from interface 2, the N face, (000-1), of Al₀.₂₅Ga₀.₇₅N under Si₃N₄. A carrier on such an atom counts as staying at the defect, but the place given and the model of the images don't follow it there. With the passivant: In HSE06 these atoms have left their sites in the clean stack, by up to 1.6 Å: in charge 0, F293. The energies and levels of such a charge include that rearrangement.", "HSE06": 3.9, "HISS": 3.74, "r²SCAN": 3.94}, {"member": "H", "note": "At mid-gap HSE06 has the charge +1 when bare, and +2 with the passivant. In HSE06's charge +2 the passivant has left the vacancy's neighbours, and bonds only to N284. That charge's energies and levels are those of the open vacancy with the passivant beside it. In HSE06's charge +1 the passivant has left the vacancy's neighbours, and bonds only to N284. That charge's energies and levels are those of the open vacancy with the passivant beside it. Bare: In HSE06 these atoms have left their sites in the clean stack, by up to 2.3 Å: in charge +3, +2, +1 and −1, Si213; in charge 0, Si205 and Si213. The energies and levels of such a charge include that rearrangement. Bare: In HSE06's charge +3 the defect's rebonding has left Si227 short of a bond, about 4 Å away and 4.2 Å into the amorphous Si₃N₄ from interface 2, the N face, (000-1), of Al₀.₂₅Ga₀.₇₅N under Si₃N₄. A carrier on such an atom counts as staying at the defect, but the place given and the model of the images don't follow it there. With the passivant: In HSE06 these atoms have left their sites in the clean stack, by up to 2.1 Å: in charge +2 and 0, Si213; in charge +1, Si205 and Si213. The energies and levels of such a charge include that rearrangement. With the passivant: In HSE06's charge +2, +1 and 0 the stack has rebonded well beyond the defect, and an atom over 5 Å away has moved by over 1 Å. Its energy and levels include that rearrangement. With the passivant: In HSE06's charge +2 and +1 the defect's rebonding has left Si213 short of a bond, about 4 Å away and 4.4 Å into the amorphous Si₃N₄ from interface 1, the metal face, (0001), of Al₀.₂₅Ga₀.₇₅N under Si₃N₄. In charge +1 an unpaired electron is centred there. A carrier on such an atom counts as staying at the defect, but the place given and the model of the images don't follow it there. "}]}, {"quantity": "the energy that passivation takes up, in eV, with atoms exchanged with their elements and the Fermi level at mid-gap in Al₀.₂₅Ga₀.₇₅N", "methods_and_checks": ["Plane-wave PAW DFT, with waves that fade out about a cutoff of 510 eV and end at 561, the one k-point (¼, ¼, ¼) and 0.01 eV of Gaussian smearing. The meta-GGA r²SCAN and the screened hybrid HSE06 each relaxed all the atoms, at a fixed lattice. The learned potential PET-MAD proposed the forms. Each defect is in its lowest held charge, and a group such as OH is whole unless a note says otherwise. A layer's band edges are calculated apart, in the same functional on a k-mesh, and lined up by the potential at its inner atoms. They are the bulk material's, and lack a thin layer's confinement, though a monolayer's are those of the lone sheet. A crystal's have r²SCAN's shift from spin–orbit coupling, which nothing else has, and a glass's lie in the tails of its bands. Against 10 measured activation energies of H₂'s reaction with dangling bonds and of the H's loss, with zero-point terms, HSE06 was 0.35 eV off on average (16% of their size). That missed our marks, but beat predicting no change between like cases. The others' mean misses were: HISS 0.36 eV (17%), r²SCAN 0.39 eV (18%). At the Si and Ge of a channel, its barriers counted from H₂ in the gas were on average 0.33 eV too low (21%), and its energies to free an H atom 0.48 eV too high (18%). Some of the measured barriers count from H₂ dissolved in the oxide, which could move that first error by 0.1 eV (6%) either way. Those are all in Si, SiGe, SiC or SiO₂, and no other material's, passivant's or step's energy was checked. r²SCAN's anharmonic X–H stretches were on average 2.6% from 12 measured ones, some of them on free surfaces. That failed our check, as it did no better between like cases than predicting no change. Against 10 measured levels of dangling bonds at Si and SiC under SiO₂, HSE06 was 0.58 eV off on average (28% of the gap). That failed our check, as it did no better between like cases than predicting no change. On Si its +1/0 levels were on average 0.31 eV too low (28%), and its 0/−1 levels 0.13 eV too high (12%). On SiC those of a C adatom over a second-layer C, which may not be the measured centre, were 2.01 eV too high (62%). On the hollow site, which was tried afterwards, its +1/0 level was 0.43 eV too low (13%), and its 0/−1 level 0.92 eV too high (28%). Against 46 measured levels of main-group defects in bulk crystals, placed in the middle of such stacks' channels, HSE06 gave a value for 43, and was 0.13 eV off on average (7% of the gap). That missed our marks, but beat predicting no change between like cases. Against 24 measured levels of transition metals placed likewise, HSE06 was 0.18 eV off on average (13% of the gap). That passed our check. Against 9 measured levels in insulators, which are less surely assigned, HSE06 gave a value for 7, and was 0.54 eV off on average (8% of the insulator's calculated gap), mostly too low. That missed our marks, but beat predicting no change between like cases. Against 36 measured valence offsets at insulators, HSE06 was 0.73 eV off on average (36% of their size), mostly too low. That missed our marks, but beat predicting no change between like cases. HSE06's isotropic hyperfine couplings were a median of 22% from 9 measured ones. That missed our marks, but beat predicting no change between like cases. For Si₃N₄ on the polar faces of Al₀.₂₅Ga₀.₇₅N, the HSE06 barrier for holes from Al₀.₂₅Ga₀.₇₅N into amorphous Si₃N₄, at its (0001) face, is 0.83 eV (19% of the latter layer's calculated gap) under one laboratory's measurement. For Si₃N₄ on the polar faces of Al₀.₂₅Ga₀.₇₅N, the HSE06 barrier for electrons from Al₀.₂₅Ga₀.₇₅N into amorphous Si₃N₄, at its (0001) face, is 0.70 eV (94%) over one laboratory's measurement. At the nitride's K centre (a dangling bond on Si with three N behind it), HSE06 had the neutral's spin on that Si, as measured, at 6 of 6 sites, and the measured negative U at 2 of 6 sites (with no value at 1). The mean of its two levels was 1.22 eV too low (27% of the gap). This is no independent check. "], "members": [{"member": "2 H", "note": "At mid-gap HSE06 has the charge +1 when bare, and +2 with the passivant. In HSE06's charge +3 the passivant has left the vacancy's neighbours, and bonds only to N271 and N284. That charge's energies and levels are those of the open vacancy with the passivant beside it. In HSE06's charge +2 the passivant has left the vacancy's neighbours, and bonds only to N284 and N285. That charge's energies and levels are those of the open vacancy with the passivant beside it. In HSE06's charge +1 the passivant has left the vacancy's neighbours, and bonds only to N284 and N285. That charge's energies and levels are those of the open vacancy with the passivant beside it. Bare: In HSE06 these atoms have left their sites in the clean stack, by up to 2.3 Å: in charge +3, +2, +1 and −1, Si213; in charge 0, Si205 and Si213. The energies and levels of such a charge include that rearrangement. Bare: In HSE06's charge +3 the defect's rebonding has left Si227 short of a bond, about 4 Å away and 4.2 Å into the amorphous Si₃N₄ from interface 2, the N face, (000-1), of Al₀.₂₅Ga₀.₇₅N under Si₃N₄. A carrier on such an atom counts as staying at the defect, but the place given and the model of the images don't follow it there. With the passivant: In HSE06 these atoms have left their sites in the clean stack, by up to 1.9 Å: in charge +3, Si213; in charge +2 and +1, Si205 and Si213; in charge 0 and −1, Si205, Si213, Si224 and Si234. The energies and levels of such a charge include that rearrangement. With the passivant: In HSE06's charge 0 and −1 the defect's rebonding has left Si224 short of a bond, about 4 Å away and 2.6 Å into the amorphous Si₃N₄ from interface 2, the N face, (000-1), of Al₀.₂₅Ga₀.₇₅N under Si₃N₄. In charge 0 an unpaired electron is centred there. A carrier on such an atom counts as staying at the defect, but the place given and the model of the images don't follow it there. ", "HSE06": -1.01, "HISS": -1.1, "r²SCAN": -0.76}, {"member": "F", "note": "At mid-gap HSE06 has the charge +1 when bare, and +2 with the passivant. Bare: In HSE06 these atoms have left their sites in the clean stack, by up to 2.3 Å: in charge +3, +2, +1 and −1, Si213; in charge 0, Si205 and Si213. The energies and levels of such a charge include that rearrangement. Bare: In HSE06's charge +3 the defect's rebonding has left Si227 short of a bond, about 4 Å away and 4.2 Å into the amorphous Si₃N₄ from interface 2, the N face, (000-1), of Al₀.₂₅Ga₀.₇₅N under Si₃N₄. A carrier on such an atom counts as staying at the defect, but the place given and the model of the images don't follow it there. With the passivant: In HSE06 these atoms have left their sites in the clean stack, by up to 1.6 Å: in charge 0, F293. The energies and levels of such a charge include that rearrangement.", "HSE06": -3.13, "HISS": -3.1, "r²SCAN": -3.09}, {"member": "H", "note": "At mid-gap HSE06 has the charge +1 when bare, and +2 with the passivant. In HSE06's charge +2 the passivant has left the vacancy's neighbours, and bonds only to N284. That charge's energies and levels are those of the open vacancy with the passivant beside it. In HSE06's charge +1 the passivant has left the vacancy's neighbours, and bonds only to N284. That charge's energies and levels are those of the open vacancy with the passivant beside it. Bare: In HSE06 these atoms have left their sites in the clean stack, by up to 2.3 Å: in charge +3, +2, +1 and −1, Si213; in charge 0, Si205 and Si213. The energies and levels of such a charge include that rearrangement. Bare: In HSE06's charge +3 the defect's rebonding has left Si227 short of a bond, about 4 Å away and 4.2 Å into the amorphous Si₃N₄ from interface 2, the N face, (000-1), of Al₀.₂₅Ga₀.₇₅N under Si₃N₄. A carrier on such an atom counts as staying at the defect, but the place given and the model of the images don't follow it there. With the passivant: In HSE06 these atoms have left their sites in the clean stack, by up to 2.1 Å: in charge +2 and 0, Si213; in charge +1, Si205 and Si213. The energies and levels of such a charge include that rearrangement. With the passivant: In HSE06's charge +2, +1 and 0 the stack has rebonded well beyond the defect, and an atom over 5 Å away has moved by over 1 Å. Its energy and levels include that rearrangement. With the passivant: In HSE06's charge +2 and +1 the defect's rebonding has left Si213 short of a bond, about 4 Å away and 4.4 Å into the amorphous Si₃N₄ from interface 1, the metal face, (0001), of Al₀.₂₅Ga₀.₇₅N under Si₃N₄. In charge +1 an unpaired electron is centred there. A carrier on such an atom counts as staying at the defect, but the place given and the model of the images don't follow it there. "}]}, {"quantity": "the level +2/+1 with the passivant, in eV over the valence edge of Al₀.₂₅Ga₀.₇₅N"}, {"quantity": "the level +1/0 with the passivant, in eV over the valence edge of Al₀.₂₅Ga₀.₇₅N"}]}